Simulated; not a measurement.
{"formula": "Na2PaHfTe4", "space_group": "P2/m", "property": "magnetic ground state among collinear orders", "method": {"name": "r²SCAN+rVV10", "program": "dft", "known_error": "On compounds of Ce, Yb and the actinides in our tests, it told rightly whether a magnet has a net moment or is an antiferromagnet in 29 of 41, and gave moments to 30 of 43 that have no magnetic order. Its competing phases and elements may have used any of our builds. Put on one zero, their energies agreed within 0.13 meV per atom in nine of ten, but about one magnetic run in fifty ended in another state."}, "notes": ["The moments are spins alone, and a site's is that within a sphere whose radius is about 0.4 of its atom's shortest bond.", "The values with spin–orbit coupling rest on a further run, with no atom moved and the spins started along c. All the others leave it out.", "The polarisation is averaged over about 0.1 eV.", "Few compounds of Pa have been made, so a missing competing phase is likelier than usual.", "A partly filled 5f shell has several states in r²SCAN, and a calculation can end in one that is up to 0.1 eV per atom above the lowest, with another gap and another ranking of the magnetic orders. In our tests, r²SCAN's volumes for metals with moments on uranium, plutonium or americium ran from 6% too small to 15% too large.", "DFT can miss strong correlation in the 5f bands of protactinium, so the real states at the Fermi level may be quite different.", "r²SCAN+rVV10 can give a metal moments that are too large, or that the real one lacks, and can choose the wrong order."], "caution": "Some of these results are doubtful; see the notes after them.", "structure": {"cell": {"a": 7.257, "b": 4.17, "c": 8.075, "beta": 107.05}, "sites": [["Na", "1a", 0, 0, 0], ["Na", "1e", 0.5, 0.5, 0], ["Pa", "1f", 0, 0.5, 0.5], ["Hf", "1g", 0.5, 0, 0.5], ["Te", "2m", 0.2619, 0, 0.7408], ["Te", "2n", 0.2727, 0.5, 0.2712]], "relaxed_in": "r²SCAN+rVV10", "starting_structure": "a calculated one from the Alexandria database"}, "values": {"magnetic_order": "ferromagnetic", "kind_of_order_is_decided_in_this_method": false, "net_moment_μB_per_formula_unit": 2.55, "magnetisation_T": 0.13, "site_moments_μB": {"Pa": 1.35, "Hf": 0.44}, "spin_polarisation_at_fermi_level_percent": 29, "with_spin_orbit": {"sizes_of_spin_moments_μB": {"Pa": 1.22, "Hf": 0.36}, "net_spin_moment_μB_per_formula_unit": 2.28}, "without_it_on_the_same_k_points": {"sizes_of_spin_moments_μB": {"Pa": 1.35, "Hf": 0.4}, "net_spin_moment_μB_per_formula_unit": 2.47}, "list_of_orders": [{"order": "spins opposed in none of the Pa–Pa pairs at 4.17 Å, none of the Hf–Hf pairs at 4.17 Å, none of the Pa–Pa pairs at 7.26 Å and all at 8.07 Å", "energy_meV_per_magnetic_atom": -1.2}, {"order": "spins opposed in none of the Pa–Pa pairs at 4.17 Å, none of the Hf–Hf pairs at 4.17 Å, none of the Pa–Pa pairs at 7.26 Å and half at 8.07 Å", "energy_meV_per_magnetic_atom": -0.5}, {"order": "parallel spins", "energy_meV_per_magnetic_atom": 0}, {"order": "spins opposed in all of the Pa–Pa pairs at 4.17 Å, all at 7.26 Å and none at 8.07 Å (no moment on Hf)", "energy_meV_per_magnetic_atom": 41}]}, "ground_state": {"method": "r²SCAN+rVV10", "program": "dft", "energy_above_hull_meV_per_atom": 62}, "notes_on_the_results": {"notes": ["By their coarse meshes of k-points, the list's energies can be several meV off.", "The moments on protactinium are the spins alone, without the orbital moment, which opposes the spin and is usually as large or larger. The real moments on protactinium, and their order, may be quite different, and in many such metals they vanish.", "The magnetic order is undecided, since the lowest states are too close to rank with confidence. One of them has opposed spins and no net moment, and the values are for another.", "No state is clearly lower than this one, of those found from 15 collinear starts. The list's distances and energies, per Pa or Hf atom, are from rougher runs with fewer k-points, on the structure relaxed from parallel spins. With the full k-points, and relaxed only where that promised a gain, the best other state lies 0.3 meV per Pa or Hf atom lower. That is so slight that parallel spins are shown by convention. The list leaves out further states, from +37 up."]}}